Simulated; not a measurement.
{"formula": "Ba2Pt6GaGe", "space_group": "R-3m", "property": "Bader charges", "method": {"name": "r²SCAN, with Bader's analysis of the density", "program": "our DFT code", "known_error": "In our tests on over 100 crystals, our DFT code's and VASP's mean charges of an element differed by 0.01 e in the median, and by about 0.3 e at most, in perchlorates, where our DFT code's match a calculation with all the electrons."}, "notes": ["A Bader charge is not an oxidation state: in a salt it's usually smaller, and in an alloy it also counts how the atoms share the space.", "Our own script averages the atoms' charges, and gives any maximum of the density on a bond between two like atoms of a non-metal or metalloid to those atoms.", "Electrons between the atoms, as in an electride, count as an atom's unless the density has a maximum there.", "The values leave out spin–orbit coupling."], "values": {"mean_charges_e": {"Ba": 1.38, "Pt": -0.66, "Ga": 0.68, "Ge": 0.51}, "mean_basin_volumes_Å3": {"Ba": 25.9, "Pt": 23.2, "Ga": 13.7, "Ge": 13.6}}, "structure": {"cell": {"a": 6.732, "c": 16.706}, "sites": [["Ba", "6c", 0, 0, 0.2916], ["Pt", "18h", 0.1334, 0.8666, 0.1204], ["Ga", "3a", 0, 0, 0], ["Ge", "3b", 0, 0, 0.5]], "relaxed_in": "r²SCAN", "starting_structure": "a calculated one from the Alexandria database"}, "ground_state": {"method": "r²SCAN", "program": "our DFT code", "energy_above_hull_meV_per_atom": 37, "magnetic_order": "none"}, "run_times": {"this_property": ["Our DFT code, r²SCAN single point with Bader charges (10 atoms, 432 k-points): 26 s on 4 vCPUs (AMD EPYC)."]}}